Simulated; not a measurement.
{"formula": "PaH3", "space_group": "Pm-3n", "property": "band gap", "method": {"name": "HSE06, without phonons or spin–orbit coupling", "program": "dft", "known_error": "In our tests HSE06 closed several narrow gaps, of up to 0.3 eV, and an optical one of 0.75 eV. A zero can also be false where the real crystal has a lower symmetry."}, "notes": ["The run keeps the crystal's symmetry, so it could miss a gap that needs orbitals or charges to order.", "The remaining notes are on the crystal's structure and ground state.", "Few compounds of Pa have been made, so a missing competing phase is likelier than usual.", "A partly filled 5f shell has several states in r²SCAN, and a calculation can end in one that is up to 0.1 eV per atom above the lowest, with another gap and another ranking of the magnetic orders. In our tests, r²SCAN's volumes for metals with moments on uranium, plutonium or americium ran from 6% too small to 15% too large.", "The ground state's moments on protactinium are the spins alone, without the orbital moments that spin–orbit coupling brings. The real moments on protactinium, and their order, may be quite different, and in many such metals they vanish.", "DFT can miss strong correlation in the 5f bands of protactinium, so the real states at the Fermi level may be quite different.", "r²SCAN can give a metal moments that are too large, or that the real one lacks, and can choose the wrong order."], "caution": "The crystal's structure or ground state is in some doubt; see the notes after the results.", "structure": {"cell": {"a": 6.711}, "sites": [["Pa", "2a", 0, 0, 0], ["Pa", "6c", 0.25, 0, 0.5], ["H", "24k", 0, 0.1544, 0.303]], "relaxed_in": "r²SCAN", "starting_structure": "a calculated one from the Materials Project"}, "values": {"band_gap_eV": 0.0}, "ground_state": {"method": "r²SCAN", "program": "dft", "energy_above_hull_meV_per_atom": 0, "band_gap_eV": 0.0, "band_gap_with_spin_orbit_eV": 0.0, "magnetic_order": "ferromagnetic"}, "notes_on_the_results": {"notes": ["Neither spin has a gap at the Fermi level in HSE06.", "The remaining notes are on the crystal's structure and ground state.", "Only estimates put some other structures of this formula higher, so one may still be lower. They rest partly on a stored DFT result in the DFT code's r²SCAN, and partly on a structure that a learned potential relaxed, and DFT didn't."]}, "run_times": {"this_property": ["HSE06 single point with band energies (32 atoms, 54 k-points, bands at 7 k-points, spin-polarised): 13 min on 16 vCPUs (AMD EPYC).", "HSE06 single point with band energies (32 atoms, 54 k-points, bands at 7 k-points, spin-polarised): 4.8 min on 32 vCPUs (AMD EPYC).", "PBEsol+U single point, 5 runs (32 atoms, 3×3×3 k-mesh, spin-polarised): 14 s to 2.6 min each on 4 vCPUs (AMD EPYC), summing to 5.7 min.", "PBEsol+U search for the lowest filling of the orbitals (32 atoms, 3×3×3 k-mesh, spin-polarised, light settings): 3.9 min on 4 vCPUs (AMD EPYC).", "Together these used 6.6 vCPU-hours."]}}